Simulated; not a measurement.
{"formula": "CuPt2F12", "space_group": "P-1", "property": "lattice thermal conductivity", "of": {"temperature_K": 600}, "method": {"name": "the phonons' Boltzmann equation with three-phonon, four-phonon and isotope scattering but none by electrons or spins, and wave-like tunnelling between branches, on forces from r²SCAN+rVV10", "program": "The DFT code, phono3py 4.13 and FourPhonon 1.3, with our own scripts for the force constants", "known_error": "Our test against measurement left out runs that failed such a check."}, "notes": ["The crystal is taken as perfectly ordered, and any mixing of its elements on one kind of site, as in a solid solution, would usually lower the conductivity, and greatly if their masses differ widely.", "The forces are those of the ferromagnetic state that was calculated, at 0 K. Heat that the spins carry is left out, and so is their scattering of phonons. That scattering would lower the lattice's part, above all where the spins are disordered. In r²SCAN+rVV10 the crystal has no gap, or one of under 0.1 eV. Heat that electrons carry, which is most of a good metal's, is left out, and so is their scattering of phonons. In our test, InAs, InSb and black phosphorus, whose calculated gaps are under 0.1 eV, came within 13% of their measured conductivities. Cu, TiC and θ-TaN came within 15% of the lattice's part in published calculations that have that scattering, but W was 4 times as high. Al was about 2 to 3.5 times as high as published even without it. TiN, HfN, TaC and NbC, which were checked for their high values, were 4 to 9 times as high as published lattice parts.", "An element's sites are numbered in the order in which the structure lists them.", "The supercells' electrons are smeared by 0.2 eV, which weakens any anomaly that comes from the Fermi surface.", "Wavevectors q are in the reciprocal axes of the conventional cell.", "The values leave out spin–orbit coupling.", "The remaining notes are on the crystal's structure and ground state.", "Without a U, r²SCAN+rVV10 can turn an insulating oxide or halide with moments into a metal.", "r²SCAN+rVV10 can give a metal moments that are too large, or that the real one lacks, and can choose the wrong order."], "caution": "Some of these results are doubtful; see the notes after them.", "structure": {"cell": {"a": 4.842, "b": 5.283, "c": 8.258, "alpha": 73.67, "beta": 89.55, "gamma": 63.22}, "sites": [["Cu", "1a", 0, 0, 0], ["Pt", "2i", 0.2518, 0.5052, 0.7479], ["F", "2i", 0.0394, 0.2511, 0.4465], ["F", "2i", 0.0355, 0.2492, 0.1231], ["F", "2i", 0.0439, 0.2502, 0.794], ["F", "2i", 0.4468, 0.7469, 0.7033], ["F", "2i", 0.4561, 0.7505, 0.0418], ["F", "2i", 0.4812, 0.7404, 0.3693]], "relaxed_in": "r²SCAN+rVV10", "starting_structure": "a guess, made by putting other elements into another crystal's structure, and relaxing or resizing it with learned potentials"}, "values": {"conductivity_W_per_m_K": null}, "ground_state": {"method": "r²SCAN+rVV10", "program": "dft", "energy_above_hull_meV_per_atom": 0, "magnetic_order": "ferromagnetic"}, "notes_on_the_results": {"notes": ["The conductivity isn't settled, since much of the heat would pass by tunnelling between modes, which this method overestimates in a crystal of weakly bound layers, chains or molecules.", "The solution itself came to 1.16 W/(m K), as a mean over directions. That and the figures below may be far off, and count as no values. The force constants were fitted to the forces in 142 randomly displaced supercells, without the long-range forces of Born charges, which need a gap.", "By direction, the solution came to 1.26 W/(m K) along a, 1.47 along b and 0.82 along c, and its principal values are 0.77, 1.24 and 1.48. The lowest lies 5° from the normal to a and b. The lowest isn't settled, since much of it is tunnelling between modes, which this method overestimates across weakly bound layers or chains.", "The heat capacity is 3.27 MJ/(m³ K). In displacements as large as classical thermal motion's, the cubic forces are 24% of the harmonic ones. The strongest bonds set that figure, which says little of a loosely held atom. Over all the modes, most of which carry little heat, the phonons' widths are on average 7.5% of their frequencies, and would be 4.7% without four-phonon scattering. Four-phonon collisions make 21% of the scattering of those that carry the heat.", "Half of the heat is carried by phonons below 39 cm⁻¹, and nine tenths below 90, in a spectrum that reaches 672 and whose widest gap runs from 540 to 646. Half is carried by free paths of over 8.5 nm, in modes that hold 0.87% of the heat capacity. Half is carried by phonons that are faster than 1.8 km/s, and half by those that live longer than 4.3 ps. These medians follow whichever modes still carry the heat, so more scattering can raise them.", "By frequency, in steps of 25 cm⁻¹ from zero, the shares of the heat are 20, 47, 20, 4, 0, 1, 1, 2 and 2%, with 3% above 225. By branch, counted from the lowest at each wavevector, the first 6 carry 27, 33, 26, 2, 2 and 2%, and the other 39 together 10%.", "These are the 8 modes with the largest shares of the heat on this mesh of 495 wavevectors, each with its number of equivalent wavevectors, its frequency, speed and lifetime, and their joint share: branch 3 at q = (1/11, 1/9, 0), ×2, 28 cm⁻¹, 3.5 km/s, 12 ps, 2.9%; branch 3 at q = (0, 1/9, 0), ×2, 29 cm⁻¹, 3.4 km/s, 10 ps, 2.3%; branch 3 at q = (1/11, 0, 0), ×2, 22 cm⁻¹, 3.1 km/s, 12 ps, 2.1%; branch 2 at q = (1/11, 1/9, 0), ×2, 15 cm⁻¹, 1.9 km/s, 24 ps, 1.7%; branch 2 at q = (0, 0, 1/5), ×2, 16 cm⁻¹, 2.0 km/s, 16 ps, 1.5%; branch 2 at q = (1/11, 0, 0), ×2, 13 cm⁻¹, 1.9 km/s, 23 ps, 1.4%; branch 2 at q = (0, 1/9, 0), ×2, 18 cm⁻¹, 2.1 km/s, 16 ps, 1.4%; branch 3 at q = (0, 1/9, 1/5), ×2, 32 cm⁻¹, 3.1 km/s, 6.0 ps, 1.3%. The modes nearest Γ also stand for the longer waves that the mesh misses, so their shares, and those of the lowest frequencies, depend on the mesh. The four-phonon rates are sampled at random, so the lifetime and share of a mode that is scattered mostly that way can be far off.", "It would be 23% higher without four-phonon scattering, the same with one isotope of each element, and 1% lower by relaxation times, which treat every collision as resisting the flow. Tunnelling between modes gives 29% of it, or 0.34 W/(m K), which is left out of the shares of the heat above. Our own correction for the longest sound waves, which phono3py's mesh samples poorly, gives 9% of the conductivity. In grains of 100 nm, whose walls scatter every phonon, it is 1.07 W/(m K), or 92% as much. That includes 0.34 W/(m K) of tunnelling, which was calculated again with the walls' scattering added to the modes' widths. Of the heat in those grains, tunnelling aside, half is carried below 42 cm⁻¹ and nine tenths below 129, and the lowest three branches carry 83%. Tunnelling isn't calculated again for the mean values without four-phonon scattering and with one isotope of each element, but is held at 0.34 W/(m K).", "By the fitted force constants, the lowest optical mode at Γ is 70 cm⁻¹, with 62% of its kinetic energy on Pt and 38% on F (12% on F1); and the lowest mode of the waves that double the cell, at q = (0, 0, 1/2), is 27 cm⁻¹, with 57% of its kinetic energy on Pt, 32% on F and 11% on Cu. Under 40 cm⁻¹ the fit can be off by tens of cm⁻¹, and can hide a weak instability. A mode can be low because its atoms are heavy, so these shares needn't show which atom is held most loosely.", "At 600 K its phonons are strongly damped. Heat then also shifts their frequencies, which is left out, and can change the value by a third or more.", "A separate calculation of its harmonic spectrum, by frozen waves, found no imaginary mode at its own wavevectors."]}, "run_times": {"this_property": ["Drawing of randomly displaced supercells: 2 s on 4 vCPUs (Intel Xeon).", "r²SCAN+rVV10 single point, 146 runs (spin-polarised): from 22 s (45 atoms, 25 k-points) to 3.3 min (75 atoms, 4×4×4 k-mesh) on 16 vCPUs (AMD EPYC), summing to 2.7 h.", "phono3py and FourPhonon, phonon Boltzmann transport with three-phonon scattering and randomly sampled four-phonon processes, after a fit of force constants to given forces (15 atoms, 495 three-phonon q-points): 8.8 min on 16 vCPUs (AMD EPYC).", "Together these used 45 vCPU-hours."]}}